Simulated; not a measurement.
{"formula": "SrPd5Bi2", "space_group": "Immm", "property": "orbital make-up of the electronic states", "method": {"name": "r²SCAN, with Löwdin's projections of the states", "program": "our DFT code", "known_error": "In our tests on 61 crystals, our DFT code and VASP agreed within 0.05 eV on a centre and 1 point on a share nine times in ten, but another choice of orbitals often changes a share by 10 to 60% of itself, and typically moves a centre by 0.1 eV, or by 0.3 for an early metal's d and 0.7 for a metal's p."}, "notes": ["Our DFT code projects the states on free atoms' orbitals, made orthogonal by Löwdin's method, and our own script averages over energy, so counts and shares are approximate.", "A shell's centre is the mean energy of the middle 80% of its filled states, over all its element's atoms, and its marks are the means around their 10% and 90% points. Its count includes its share of the bonds, so a formally empty shell has one too.", "Energies are from the Fermi level, and states are counted down to −12 eV, or −17 for Bi 6s and Bi 6p. A shell may have gaps between its marks, so its centre is a mean and needn't be a level. Weight in a distant band can pull a mark far out, and the centre too.", "Densities of states are of both spins, and are converged to about 5%, except beside narrow peaks and in dips. Those at the Fermi level are averaged over about 0.1 eV, so beside a steep edge they take in its tail.", "The rest of the states lies in shells that aren't named, such as most elements' outer s, or in no orbital, as between the atoms. Most metals' empty p shells aren't projected on, so their neighbours' counts and shares take in part of that weight.", "The empty d shell of Sr is projected on for the shares, and not for the counts.", "The d shell of Sr is wide enough to take in part of the neighbours' states, so its weight at the Fermi level can be too high.", "These states are calculated without spin–orbit coupling, which would split Bi 6p."], "structure": {"cell": {"a": 4.23, "b": 7.084, "c": 11.426}, "sites": [["Sr", "2a", 0, 0, 0], ["Pd", "2d", 0.5, 0, 0.5], ["Pd", "8l", 0, 0.1939, 0.3778], ["Bi", "4j", 0.5, 0, 0.2623]], "relaxed_in": "r²SCAN", "starting_structure": "a calculated one from the Alexandria database"}, "values": {"filled_shells": {"Pd 4d": {"electrons_per_atom": 9.4, "centre_eV": -2.71, "lower_mark_eV": -4.3, "upper_mark_eV": -1.2}, "Bi 6s": {"electrons_per_atom": 1.7, "centre_eV": -11.44, "lower_mark_eV": -12.1, "upper_mark_eV": -5.4}, "Bi 6p": {"electrons_per_atom": 3.3, "centre_eV": -3.52, "lower_mark_eV": -5.2, "upper_mark_eV": -0.5}}, "states_at_the_fermi_level_per_eV_per_atom": 0.47, "mean_states_per_eV_per_atom_in_ranges_from_the_fermi_level": {"−1.5 to 0 eV": 0.79, "−0.3 to 0 eV": 0.53, "0 to 0.3 eV": 0.49, "0 to 1.5 eV": 0.42}, "shares_at_the_fermi_level_percent": {"Pd 4d": 41, "Bi 6p": 31, "Sr 4d": 9, "Bi 6s": 4, "the rest": 15}, "states_at_the_fermi_level_per_eV_per_atom_of_its_element": {"Sr 4d": 0.35, "Pd 4d": 0.31, "Bi 6s": 0.069, "Bi 6p": 0.58}}, "ground_state": {"method": "r²SCAN", "program": "our DFT code", "energy_above_hull_meV_per_atom": 70, "magnetic_order": "none"}, "notes_on_the_results": {"notes": ["Within 1.5 eV of the Fermi level the density of states, per eV and atom and averaged over about 0.1 eV, is highest (1.63) at the lower end of that range. Within 1.5 eV of the Fermi level it is lowest (0.31) at the upper end of that range."]}, "run_times": {"this_property": ["Our DFT code, r²SCAN single point with density of states, 2 runs (8 atoms, 9×9×9 k-mesh, 17×17×17 k-mesh for the density of states): 51 to 53 s each on 16 vCPUs (AMD EPYC).", "Of these, the runs added for the analysis of the shells (methods run: r²SCAN) used 14 vCPU-minutes.", "Of these, the runs added for the analysis of the Fermi level (methods run: r²SCAN) used 14 vCPU-minutes.", "A calculation may also rest on runs that weren't added for it."]}}